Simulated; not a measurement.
{"material": "ScAg on ZnO(10-10)", "family": "contacts to zinc oxide and gallium oxide", "design": {"semiconductor": "ZnO", "face": "(10-10)", "contact": "ScAg"}, "name": "ScAg on ZnO(10-10)", "semiconductor": "ZnO", "semiconductor_face": "(10-10)", "contact": "ScAg", "contact_structure": "relaxed from COD 1509537", "contact_space_group": "Pm-3m", "spin": "none, so any magnetic order is left out", "terminating_element": null, "segregated_element": null, "method": "Periodic cells of alternating semiconductor and contact, each with two interfaces and its own orientation of the contact, which takes the strain. The learned potential PET-MAD chose each cell's endings and arrangement. Our DFT code then relaxed all but the semiconductor's middle in r²SCAN (PAW, 480 eV). A barrier joins r²SCAN's Fermi level to the bulk's HSE06 band edges through the electrostatic potential in that middle, with spin–orbit coupling in the valence edge. It and the interface energy are means of the cell's two interfaces. The interface energy is against the bulk semiconductor and the strained contact, whose strain energy is the learned potential's, at the chemical potentials given, which are in the middle of any range that is left free, and against the pure element for any added atoms. That with no reservoir has each cell at the potentials that favour it least, of those that the two crystals allow. A relaxation has settled once its forces are under 0.12 eV/Å and the next step promises under 0.03 eV, or once they are under 0.35 eV/Å and two steps have gained under 0.03 eV.", "check_against_measurements": {"summary": "This method failed its comparison with measurements on such contacts. Against published electron barriers of 28 contacts on ZnO and β-Ga₂O₃, it was 0.57 eV off (root mean square), and 0.28 eV too low on average. The difference between two contacts was 0.75 eV off, which is worse than the 0.25 eV of predicting none, as it makes barriers vary with the metal far more than measured ones do. Compounds and interface energies are unchecked. That comparison came before the search was made to favour stoichiometric faces, and a rerun of most of its cases was still worse than predicting none. The calculated gaps of ZnO and β-Ga₂O₃ are only 2.50 and 4.19 eV, against a measured 3.35 (as quoted in Allen's thesis, University of Canterbury, 2008) and 4.88 (as quoted by Mock et al., Physical Review B 96, 245205, 2017), so hole barriers are probably too low. So these values are this method's, and aren't known to be a real contact's.", "properties": {}}, "notes": ["every interface is clean and at 0 K; the search lets the outer 3 to 4 Å of each crystal mix, which for a reactive metal can take up most or all of the contact, as that may be only 11 Å thick", "the search is short and can miss the lowest arrangement, and the barriers have no image lowering or band bending", "the k-mesh is shifted to leave out the zone's centre, so states at a band's very edge aren't sampled; a negative barrier means that the Fermi level lies in the band, and its size is rough", "VASP supplied the band edges' small steps from the k-mesh to the true extrema, and the spin–orbit shift", "in choosing the cells, any more or less O than a stoichiometric face has was priced at whichever end of the semiconductor's range of chemical potentials favours it least"], "caution": "Some of these results are doubtful; see the notes after them.", "electron_barrier_eV": -0.19, "hole_barrier_eV": 2.69, "hse06_band_gap_eV": 2.5, "interface_energy_J_per_m2": -4.01, "interface_energy_with_no_reservoir_J_per_m2": -3.35, "values_are": "means over the cells", "cells_without_a_result": 0, "barrier_standard_error_eV": 0.29, "barrier_standard_error_is": "from the difference between a cell's two interfaces", "chemical_potentials_against_the_elements_eV": {"Zn": -1.64, "O": -1.64, "Sc": -0.29, "Ag": -0.29}, "cells": [{"contact_face": "(100)", "contact_strains_percent": [2.0, -5.2], "area_angstrom2": 67.7, "formula": "Ag24O64Sc32Zn62", "electron_barrier_eV": -0.19, "hole_barrier_eV": 2.69, "interface_energy_J_per_m2": -4.01, "rough_electron_barriers_at_the_semiconductors_upper_and_lower_faces_from_the_field_in_its_middle_eV": [0.1, -0.47], "k_mesh": [4, 4, 1], "largest_force_eV_per_angstrom": 0.1, "relaxation_settled": true, "thickest_mixed_layer_angstrom": 4.9, "contact_atoms": 56, "contact_atoms_over_3.6_angstrom_from_the_semiconductors": 19, "structure_from_the_learned_potential": {"lattice_angstrom": [[6.478, 0.0, 0.0], [0.0, 10.451, 0.0], [2.767, -4.472, 38.962]], "species": ["Ag", "Ag", "Zn", "Ag", "Ag", "Zn", "Zn", "Ag", "Ag", "Sc", "Zn", "Zn", "O", "O", "Sc", "Sc", "Sc", "O", "Sc", "O", "Zn", "Sc", "Sc", "Zn", "O", "O", "O", "O", "O", "O", "O", "O", "Zn", "Zn", "Zn", "Zn", "O", "O", "O", "Zn", "Zn", "O", "Zn", "Zn", "Zn", "O", "Zn", "O", "Zn", "O", "Zn", "O", "Zn", "O", "Zn", "O", "Zn", "O", "Zn", "O", "Zn", "O", "Zn", "O", "Zn", "O", "Zn", "O", "Zn", "O", "Zn", "O", "Zn", "O", "Zn", "O", "Zn", "O", "Zn", "O", "Zn", "O", "Zn", "O", "Zn", "O", "Zn", "O", "Zn", "O", "Zn", "O", "Zn", "O", "Zn", "O", "Zn", "O", "Zn", "O", "Zn", "O", "Zn", "O", "Zn", "O", "Zn", "O", "Zn", "Zn", "O", "O", "Zn", "O", "Zn", "O", "Zn", "O", "Zn", "O", "Zn", "Zn", "O", "O", "Zn", "O", "Zn", "O", "Sc", "Sc", "Zn", "O", "O", "Sc", "O", "Sc", "O", "O", "O", "Zn", "Zn", "Sc", "Sc", "Sc", "Ag", "Zn", "Ag", "Ag", "Ag", "Ag", "Ag", "Zn", "Sc", "Sc", "Sc", "Sc", "Sc", "Sc", "Ag", "Ag", "Ag", "Ag", "Ag", "Ag", "Sc", "Sc", "Sc", "Sc", "Sc", "Sc", "Ag", "Ag", "Ag", "Ag", "Ag", "Ag", "Sc", "Sc", "Sc", "Sc", "Sc", "Sc"], "cartesian_positions_angstrom": [[4.955, 6.733, -14.357], [1.902, 3.187, -14.345], [4.722, 3.364, -14.452], [4.732, 0.309, -14.361], [1.66, 0.135, -14.383], [1.532, 6.951, -14.101], [-0.052, 1.967, -13.142], [0.103, 4.923, -12.881], [3.212, 5.169, -12.871], [5.39, 8.663, -12.346], [4.483, 3.148, -11.808], [1.642, 3.058, -11.562], [3.964, 9.869, -11.437], [0.281, 9.846, -11.362], [2.116, 0.295, -11.356], [5.354, 0.773, -10.69], [1.897, 5.764, -10.342], [5.309, 7.698, -10.504], [5.124, 5.697, -10.417], [2.001, 7.697, -10.27], [3.308, 2.819, -9.58], [0.472, 8.765, -9.487], [3.651, 8.68, -9.542], [6.608, 3.049, -9.484], [0.243, 5.395, -9.307], [2.157, 10.165, -9.379], [3.546, 5.558, -9.289], [5.318, 10.12, -9.068], [3.194, 3.136, -7.606], [0.154, 8.402, -7.498], [3.37, 8.449, -7.534], [6.445, 3.196, -7.497], [3.035, 0.006, -7.42], [3.332, 5.112, -7.376], [0.078, 5.169, -7.326], [6.243, 10.413, -7.263], [4.928, 5.833, -6.516], [1.726, 5.818, -6.528], [1.43, 0.611, -6.532], [1.588, 2.592, -6.568], [4.81, 2.605, -6.57], [4.626, 0.638, -6.479], [1.762, 7.784, -6.534], [4.966, 7.799, -6.546], [4.845, -0.01, -4.602], [4.872, 8.464, -4.713], [4.859, 5.209, -4.614], [4.853, 3.236, -4.713], [1.617, -0.004, -4.623], [1.635, 8.468, -4.711], [1.623, 5.205, -4.618], [1.621, 3.229, -4.716], [3.239, 7.846, -3.74], [3.239, 5.866, -3.74], [3.239, 2.62, -3.74], [3.239, 0.64, -3.74], [6.478, 7.846, -3.74], [6.478, 5.866, -3.74], [6.478, 2.62, -3.74], [6.478, 0.64, -3.74], [6.478, 0.008, -1.87], [6.478, 8.479, -1.87], [6.478, 5.233, -1.87], [6.478, 3.253, -1.87], [3.239, 0.008, -1.87], [3.239, 8.479, -1.87], [3.239, 5.233, -1.87], [3.239, 3.253, -1.87], [4.858, 7.846, -0.935], [4.858, 5.866, -0.935], [4.858, 2.62, -0.935], [4.858, 0.64, -0.935], [1.619, 7.846, -0.935], [1.619, 5.866, -0.935], [1.619, 2.62, -0.935], [1.619, 0.64, -0.935], [1.619, 0.008, 0.935], [1.619, 8.479, 0.935], [1.619, 5.233, 0.935], [1.619, 3.253, 0.935], [4.858, 0.008, 0.935], [4.858, 8.479, 0.935], [4.858, 5.233, 0.935], [4.858, 3.253, 0.935], [6.478, 7.846, 1.87], [6.478, 5.866, 1.87], [6.478, 2.62, 1.87], [6.478, 0.64, 1.87], [3.239, 7.846, 1.87], [3.239, 5.866, 1.87], [3.239, 2.62, 1.87], [3.239, 0.64, 1.87], [3.239, 0.008, 3.74], [3.239, 8.479, 3.74], [3.239, 5.233, 3.74], [3.239, 3.253, 3.74], [6.478, 0.008, 3.74], [6.478, 8.479, 3.74], [6.478, 5.233, 3.74], [6.478, 3.253, 3.74], [1.619, 7.833, 4.648], [1.643, 5.85, 4.727], [1.61, 2.613, 4.624], [1.619, 0.636, 4.674], [4.857, 7.849, 4.677], [4.878, 5.865, 4.731], [4.859, 2.63, 4.637], [4.848, 0.646, 4.661], [4.771, 10.402, 6.471], [1.558, 10.4, 6.502], [1.482, 3.297, 6.469], [4.753, 3.325, 6.491], [1.787, 5.27, 6.587], [1.637, 8.41, 6.524], [5.025, 5.305, 6.594], [4.863, 8.399, 6.604], [3.124, 2.627, 7.286], [6.381, 0.702, 7.342], [6.353, 2.657, 7.41], [3.157, 0.654, 7.47], [0.027, 7.88, 7.639], [3.224, 7.834, 7.639], [0.212, 5.83, 7.698], [3.45, 5.853, 7.749], [6.356, 10.153, 9.016], [2.54, 3.609, 8.986], [3.453, 9.896, 9.064], [5.791, 3.585, 9.18], [0.813, 4.951, 9.556], [4.106, 4.917, 9.56], [1.493, 8.393, 9.657], [4.31, 0.966, 10.099], [0.823, 1.057, 10.127], [2.548, 2.109, 10.288], [5.714, 5.976, 10.489], [5.786, 2.355, 10.832], [2.604, 5.798, 10.848], [1.089, 3.486, 11.26], [3.969, 3.425, 11.267], [4.575, 9.85, 11.496], [0.954, 9.93, 11.559], [6.048, 7.356, 11.804], [2.781, 7.52, 11.922], [2.531, 4.303, 12.331], [2.764, 0.674, 13.085], [5.998, 0.599, 13.331], [4.417, 9.024, 14.062], [1.133, 9.092, 14.161], [4.339, 6.111, 14.203], [4.481, 2.493, 14.28], [1.196, 6.189, 14.232], [1.091, 2.386, 14.323], [2.756, 4.203, 15.802], [2.791, 0.653, 15.937], [2.796, 7.696, 16.039], [6.045, 4.272, 15.785], [6.012, 0.644, 16.105], [6.005, 7.721, 16.031], [4.408, 5.812, 17.627], [4.413, 2.57, 17.571], [4.352, 9.447, 17.872], [1.147, 5.851, 17.624], [1.145, 2.533, 17.557], [1.203, 9.445, 17.854], [2.765, 4.176, 19.437], [2.782, 0.873, 19.423], [2.776, 7.556, 19.472], [6.021, 4.16, 19.476], [6.02, 0.833, 19.477], [6.018, 7.596, 19.414], [4.375, 5.762, 21.291], [4.356, 2.561, 21.331], [4.356, 9.474, 20.991], [1.156, 5.77, 21.276], [1.198, 2.521, 21.37], [1.208, 9.499, 21.034], [2.758, 4.23, 23.182], [2.849, 0.612, 22.979], [2.776, 7.73, 22.837], [6.012, 4.147, 23.203], [5.996, 0.701, 22.91], [6.008, 7.714, 22.658]]}, "structure_relaxed_in_r2scan": {"lattice_angstrom": [[6.478, 0.0, 0.0], [0.0, 10.451, 0.0], [2.79, -4.471, 38.892]], "species": ["Ag", "Ag", "Zn", "Ag", "Ag", "Zn", "Zn", "Ag", "Ag", "Sc", "Zn", "Zn", "O", "O", "Sc", "Sc", "Sc", "O", "Sc", "O", "Zn", "Sc", "Sc", "Zn", "O", "O", "O", "O", "O", "O", "O", "O", "Zn", "Zn", "Zn", "Zn", "O", "O", "O", "Zn", "Zn", "O", "Zn", "Zn", "Zn", "O", "Zn", "O", "Zn", "O", "Zn", "O", "Zn", "O", "Zn", "O", "Zn", "O", "Zn", "O", "Zn", "O", "Zn", "O", "Zn", "O", "Zn", "O", "Zn", "O", "Zn", "O", "Zn", "O", "Zn", "O", "Zn", "O", "Zn", "O", "Zn", "O", "Zn", "O", "Zn", "O", "Zn", "O", "Zn", "O", "Zn", "O", "Zn", "O", "Zn", "O", "Zn", "O", "Zn", "O", "Zn", "O", "Zn", "O", "Zn", "O", "Zn", "O", "Zn", "Zn", "O", "O", "Zn", "O", "Zn", "O", "Zn", "O", "Zn", "O", "Zn", "Zn", "O", "O", "Zn", "O", "Zn", "O", "Sc", "Sc", "Zn", "O", "O", "Sc", "O", "Sc", "O", "O", "O", "Zn", "Zn", "Sc", "Sc", "Sc", "Ag", "Zn", "Ag", "Ag", "Ag", "Ag", "Ag", "Zn", "Sc", "Sc", "Sc", "Sc", "Sc", "Sc", "Ag", "Ag", "Ag", "Ag", "Ag", "Ag", "Sc", "Sc", "Sc", "Sc", "Sc", "Sc", "Ag", "Ag", "Ag", "Ag", "Ag", "Ag", "Sc", "Sc", "Sc", "Sc", "Sc", "Sc"], "cartesian_positions_angstrom": [[4.943, 6.694, -14.304], [1.964, 3.103, -14.247], [4.702, 3.385, -14.422], [4.785, 0.288, -14.39], [1.566, 0.115, -14.397], [1.426, 6.959, -14.027], [-0.074, 2.034, -13.11], [0.096, 4.852, -12.89], [3.115, 5.208, -12.887], [5.477, 8.689, -12.32], [4.249, 3.066, -11.894], [1.577, 3.017, -11.449], [4.012, 9.863, -11.425], [0.319, 9.866, -11.322], [2.169, 0.283, -11.402], [5.397, 0.82, -10.692], [1.883, 5.748, -10.368], [5.347, 7.695, -10.487], [5.1, 5.685, -10.506], [2.017, 7.69, -10.218], [3.393, 2.879, -9.578], [0.501, 8.788, -9.489], [3.677, 8.688, -9.572], [6.47, 3.149, -9.488], [0.201, 5.374, -9.335], [2.196, 10.182, -9.374], [3.55, 5.536, -9.316], [5.343, 10.158, -9.056], [3.205, 3.158, -7.59], [0.166, 8.429, -7.486], [3.39, 8.471, -7.535], [6.446, 3.233, -7.46], [3.043, 0.045, -7.491], [3.335, 5.14, -7.408], [0.076, 5.206, -7.355], [6.245, 10.465, -7.304], [4.925, 5.859, -6.515], [1.73, 5.842, -6.532], [1.44, 0.624, -6.54], [1.594, 2.609, -6.587], [4.817, 2.618, -6.573], [4.617, 0.654, -6.476], [1.783, 7.816, -6.548], [4.978, 7.83, -6.559], [4.843, -0.006, -4.627], [4.873, 8.467, -4.697], [4.859, 5.217, -4.639], [4.852, 3.245, -4.691], [1.619, 0.002, -4.653], [1.637, 8.471, -4.695], [1.624, 5.21, -4.645], [1.623, 3.234, -4.701], [3.239, 7.846, -3.74], [3.239, 5.866, -3.74], [3.239, 2.62, -3.74], [3.239, 0.64, -3.74], [6.478, 7.846, -3.74], [6.478, 5.866, -3.74], [6.478, 2.62, -3.74], [6.478, 0.64, -3.74], [6.478, 0.008, -1.87], [6.478, 8.479, -1.87], [6.478, 5.233, -1.87], [6.478, 3.253, -1.87], [3.239, 0.008, -1.87], [3.239, 8.479, -1.87], [3.239, 5.233, -1.87], [3.239, 3.253, -1.87], [4.858, 7.846, -0.935], [4.858, 5.866, -0.935], [4.858, 2.62, -0.935], [4.858, 0.64, -0.935], [1.619, 7.846, -0.935], [1.619, 5.866, -0.935], [1.619, 2.62, -0.935], [1.619, 0.64, -0.935], [1.619, 0.008, 0.935], [1.619, 8.479, 0.935], [1.619, 5.233, 0.935], [1.619, 3.253, 0.935], [4.858, 0.008, 0.935], [4.858, 8.479, 0.935], [4.858, 5.233, 0.935], [4.858, 3.253, 0.935], [6.478, 7.846, 1.87], [6.478, 5.866, 1.87], [6.478, 2.62, 1.87], [6.478, 0.64, 1.87], [3.239, 7.846, 1.87], [3.239, 5.866, 1.87], [3.239, 2.62, 1.87], [3.239, 0.64, 1.87], [3.239, 0.008, 3.74], [3.239, 8.479, 3.74], [3.239, 5.233, 3.74], [3.239, 3.253, 3.74], [6.478, 0.008, 3.74], [6.478, 8.479, 3.74], [6.478, 5.233, 3.74], [6.478, 3.253, 3.74], [1.619, 7.829, 4.666], [1.644, 5.844, 4.718], [1.609, 2.604, 4.64], [1.618, 0.627, 4.669], [4.855, 7.853, 4.71], [4.878, 5.865, 4.717], [4.86, 2.621, 4.66], [4.846, 0.634, 4.664], [4.756, 10.408, 6.508], [1.545, 10.411, 6.538], [1.481, 3.288, 6.46], [4.75, 3.315, 6.492], [1.807, 5.254, 6.604], [1.626, 8.429, 6.514], [5.042, 5.296, 6.599], [4.845, 8.405, 6.62], [3.12, 2.605, 7.306], [6.37, 0.705, 7.359], [6.358, 2.665, 7.451], [3.149, 0.63, 7.501], [0.027, 7.87, 7.637], [3.183, 7.829, 7.651], [0.22, 5.829, 7.668], [3.463, 5.857, 7.725], [6.271, 10.204, 9.075], [2.56, 3.599, 8.955], [3.393, 9.869, 9.167], [5.829, 3.603, 9.163], [0.836, 5.007, 9.602], [4.125, 4.9, 9.573], [1.367, 8.388, 9.686], [4.336, 0.992, 10.082], [0.811, 1.129, 10.112], [2.564, 2.142, 10.295], [5.708, 5.948, 10.492], [5.815, 2.406, 10.837], [2.669, 5.781, 10.835], [1.117, 3.525, 11.25], [3.995, 3.446, 11.224], [4.622, 9.844, 11.483], [1.012, 10.026, 11.568], [6.058, 7.4, 11.71], [2.776, 7.551, 11.802], [2.582, 4.315, 12.336], [2.853, 0.749, 13.036], [5.952, 0.615, 13.329], [4.388, 9.065, 14.076], [1.17, 9.19, 14.164], [4.31, 6.144, 14.192], [4.514, 2.532, 14.337], [1.197, 6.258, 14.14], [1.069, 2.355, 14.299], [2.744, 4.236, 15.774], [2.796, 0.636, 15.889], [2.783, 7.693, 16.043], [6.047, 4.346, 15.743], [6.014, 0.656, 16.119], [6.008, 7.785, 16.038], [4.403, 5.842, 17.585], [4.407, 2.604, 17.504], [4.341, 9.444, 17.887], [1.152, 5.881, 17.611], [1.151, 2.552, 17.511], [1.216, 9.451, 17.868], [2.775, 4.193, 19.398], [2.783, 0.937, 19.369], [2.78, 7.524, 19.482], [6.016, 4.167, 19.433], [6.012, 0.858, 19.447], [6.013, 7.607, 19.383], [4.385, 5.737, 21.318], [4.362, 2.56, 21.307], [4.336, 9.501, 20.913], [1.14, 5.756, 21.283], [1.192, 2.498, 21.348], [1.235, 9.544, 20.974], [2.733, 4.204, 23.141], [2.875, 0.592, 22.928], [2.784, 7.777, 22.776], [5.984, 4.1, 23.228], [6.006, 0.671, 22.866], [6.007, 7.749, 22.58]]}}], "notes_on_the_results": {"notes": ["in cell 1 one or more of the contact's atoms have at least four O neighbours, as in their oxide, which the mixed layer's thickness can miss; the barrier is that of this reacted interface", "at electron barriers under 0.37 eV the Fermi level is inside r²SCAN's own conduction band, whose electrons may hold the barrier up", "in its cell the two crystals have mixed, so the interface isn't abrupt: the barrier there is that of the mixed layer found, and not of the contact's own crystal and face, and the interface energy includes the heat of that reaction, as far as this thin cell and short search let it go", "the search could add or remove atoms at the chemical potentials given, as if from a reservoir, and the interface energy includes what that gained; had the two crystals been their only source, with pure elements left over, the same cells would give −3.35 J/m², or less if those elements reacted in turn"]}, "run_times": ["structure search with the learned potential PET-MAD (182 atoms): 1,006 s on 16 vCPUs (AMD EPYC).", "r²SCAN relaxation in our DFT code (182 atoms): 340 s on 16 vCPUs (Intel Xeon).", "r²SCAN single point in our DFT code (182 atoms): 1,921 s on 16 vCPUs (Intel Xeon)."]}